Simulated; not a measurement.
{"property": "adsorption energy", "adsorbate": "AlMe2(OiPr)", "adsorbate_name": "isopropoxodimethylaluminium", "adsorbate_formula": "C5H13AlO", "surface": "bare W(110)", "series": ["Adsorption of compounds of Al on bare W(110), changing the ligands", "Adsorption of AlMe2(OiPr) on the close-packed faces of bare metals, changing the metal", "Adsorption of AlMe2(OiPr) on the metals, nitrides and oxides that meet in selective deposition, changing the surface"], "definition": "The energy of the slab with one adsorbate, less those of the relaxed clean slab and the free adsorbate, so that a negative one means binding. It has no zero-point, thermal or spin–orbit term.", "method": "Plane-wave PAW DFT, with a dipole correction and Gaussian smearing of 0.2 eV, extrapolated to none. r²SCAN+rVV10 relaxed the slabs at a cutoff of 570 eV with a Γ-centred 3×3 mesh. rev-vdW-DF2 and vdW-DF2 each relaxed the lowest structure and its references again, with no search of its own (so a looser form may be lower in it) and with the slab scaled to its own lattice, at 510 eV (570 for vdW-DF2). The free adsorbate is in a box, at Γ with 0.01 eV of smearing, relaxed from a conformer that the learned potential OrbMol chose. The DFT code's cutoffs are the middle of a smooth edge, and its single points have its search for lower electronic states. The slab's runs have no spin.", "slab": "The slab was cut from the bulk crystal, with 4 atomic layers. The lowest 2 are held at the bulk's places. Its cell has 64 W, and one adsorbate on one side, which is 0.88 per nm².", "search": "The learned potential PET-MAD with D3 and another learned potential proposed poses from 240 starts and 48 further moves. DFT took a few steps in 13 trials, and went on to relax 6. The search was for the whole molecule, and didn't look for its reactions, whose products may lie much lower. Starts were put in contact, so a barrier may lie between the gas and a structure here.", "known_errors": "Against 16 measured energies of NH₃ and small organic molecules on Cu, Ag, Au and Pt, r²SCAN+rVV10 failed our check. It missed them by 0.22 eV on average (31% of their mean), always binding too strongly, and changes between like cases by 0.22 eV (42%). The other methods' errors in the energies were 11% in rev-vdW-DF2, 34% in vdW-DF2 and 55% in RPBE (4 cases). None of those adsorbates had Al. Against the RPA on its own structures, on Cu, Ru, Mo and TiN, r²SCAN+rVV10 bound molecules more strongly by 0.42 eV on average (44%, in 38 cases), and atoms and radicals by 0.45 eV (12%, in 17). rev-vdW-DF2 did so by 21% and 13%. In 70 random cases, two searches that were at least as thorough as this one differed by over 0.05 eV in five (by up to 1.2 eV, or about 50%), and in a sixth only one of them found a minimum with the molecule whole. So a lower structure is missed in a few per cent or more. In 25 cases, 1.3 to 2 times the area moved the energy by 0.02 eV on average (1%), and 0.19 at most. On ten metallic faces two more held layers moved CO's and O's energies by 0.06 eV on average (2%), and by 0.13 at most.", "notes": ["The energies count from a single molecule, but its vapour can be largely dimers or larger clusters, from which it would bind less strongly."], "adsorption_energy_eV": {"r²SCAN+rVV10": -2.99, "rev-vdW-DF2": -2.6, "vdW-DF2": -1.67}, "agreement": "The 3 functionals agree on the sign. They span 1.32 eV, or 44% of r²SCAN+rVV10's value.", "lower_product_from_another_start": {"about": "So in r²SCAN+rVV10 the whole adsorbate is at best metastable. The barrier to this wasn't calculated and may be high, and other products may lie lower.", "binding": "It is split into C4H10AlO (bonded to the surface's W) and CH3 (bonded to the surface's W). Within the adsorbate 1 Al–C bond opened.", "energy_from_the_same_zero_eV": {"r²SCAN+rVV10": -3.41, "rev-vdW-DF2": -2.94, "vdW-DF2": -1.65}}, "log10_of_the_desorption_rate_per_s": {"about": "Only an estimate, which takes the binding energy for the barrier. Its prefactor of 1e16 per second is assumed, and could be off by two or three powers of ten. Each 0.1 eV of error in the energy is about another, and r²SCAN+rVV10 mostly binds too strongly, so the true rate is probably higher, and may lie outside the range. A reaction may come first.", "150 °C": {"r²SCAN+rVV10": -20, "range_over_the_functionals": [-20, -4]}, "300 °C": {"r²SCAN+rVV10": -10, "range_over_the_functionals": [-10, 1]}}, "in_r²SCAN+rVV10": {"geometry": {"about": "A bond here is a distance within 0.4 Å of the sum of two covalent radii, or 0.3 Å with H.", "binding": "Its O is bonded to 1 W of the surface; its Al is bonded to 2 W of the surface; 1 of its C is bonded to 1 W of the surface.", "bonds_to_the_surface": {"adsorbate O (which had bonds to 1 C and 1 Al) to surface W": {"ang": [2.08], "bond_index_ICOBI": [0.44]}, "adsorbate Al (which had bonds to 2 C and 1 O) to surface W": {"ang": [2.77, 2.79], "bond_index_ICOBI": [0.36, 0.26]}, "adsorbate C (which had bonds to 1 Al and 3 H) to surface W": {"ang": [2.5], "bond_index_ICOBI": [0.27]}}, "height_of_its_lowest_O_over_the_outermost_W_ang": 2.17, "its_most_changed_bonds_free_and_adsorbed_ang": {"Al–O": [[1.698, 1.841]], "Al–C": [[1.949, 2.044], [1.94, 1.961]], "C–O": [[1.416, 1.448]]}, "largest_move_in_the_slab_but_for_H_ang": {"W": 0.14}, "shortest_distance_to_its_periodic_images_ang": 5.23}, "parts_of_the_energy_eV": {"straining_the_slab": 0.26, "straining_the_adsorbate": 1.38, "between_its_periodic_images_without_the_slab": -0.01, "joining_the_two_in_those_shapes": -4.62}, "rVV10's_term_within_the_whole_eV": -0.73, "bader_charges_e": {"net_on_the_adsorbate's_atoms": 0.01, "at_its_closest_bonds_before_and_after": {"adsorbate O (which had bonds to 1 C and 1 Al)": [-1.43, -1.35], "adsorbate Al (which had bonds to 2 C and 1 O)": [2.4, 2.29], "adsorbate C (which had bonds to 1 Al and 3 H)": [-0.75, -0.78], "surface W": [-0.06, 0.31]}}, "dipole_of_the_free_adsorbate_debye": 0.88, "work_function_clean_and_covered_eV": [4.99, 4.13], "d_band_centre_of_the_clean_site_from_the_fermi_level_eV": {"W": 0.0}, "other_relaxed_structures": [{"binding": "Its O is bonded to 1 W of the surface; its Al is bonded to 2 W of the surface; 1 of its C is bonded to 1 W of the surface.", "closest_bonds": ["adsorbate O (which had bonds to 1 C and 1 Al) to surface W, 2.08 Å", "adsorbate Al (which had bonds to 2 C and 1 O) to surface W, 2.76 Å"], "energy_from_the_same_zero_eV": -2.91}], "structure": {"about": "In Å, from the slab's nearest atom, with z along the outward normal.", "cell_ang": [[10.951, 0.0, 0.0], [-3.65, 10.325, 0.0], [0.0, 0.0, 31.0]], "adsorbate": ["Al 1.62 0.93 2.21", "C 2.53 0.10 3.74", "H 2.52 -0.99 3.67", "H 2.07 0.38 4.69", "H 3.57 0.42 3.77", "C 1.57 2.95 2.47", "H 1.70 3.90 1.90", "H 2.39 3.00 3.19", "H 0.61 3.07 2.98", "C -1.41 1.15 3.93", "C -1.19 0.00 2.97", "C -0.86 -1.32 3.64", "O -0.13 0.36 2.05", "H -2.24 0.91 4.60", "H -1.65 2.06 3.39", "H -0.52 1.32 4.54", "H -2.09 -0.12 2.35", "H -0.68 -2.09 2.88", "H 0.02 -1.23 4.27", "H -1.70 -1.64 4.26"], "nearest_atoms_of_the_slab": ["W 0.00 0.00 0.00", "W 1.87 2.62 0.00", "W 0.93 5.22 -0.15", "W -2.75 0.01 -0.15", "W 2.76 0.03 -0.15", "W 3.67 5.19 -0.15", "W -0.92 2.63 -0.16", "W -1.82 -2.57 -0.15", "W 0.93 -2.56 -0.15", "W 4.59 2.60 -0.14"]}}, "as_the_other_functionals_relaxed_it": {"rev-vdW-DF2": {"lattice_longer_by_percent": 0.3, "bond_from_its_O_to_W_ang": 2.1}, "vdW-DF2": {"lattice_longer_by_percent": 2.7, "binding": "Its O is bonded to 1 W of the surface; its Al is bonded to 2 W of the surface.", "bond_from_its_O_to_W_ang": 2.15}}, "orbital_levels_from_the_vacuum_eV": {"about": "An empty level within 1.2 eV of the vacuum is left out.", "r²SCAN+rVV10": {"free_adsorbate": {"highest_filled": -6.43}}}, "runs_below": "They are those on the slab with its adsorbate, and any that ran out of memory. The references' had like inputs, and are left out with their warnings. The first steps were stopped after six on purpose, which the DFT code can call a failure.", "run_times": ["run in the DFT code that needed more memory, 3 runs: 39 to 167 s each on 8 vCPUs (AMD EPYC).", "relaxations with a learned potential, and not DFT (84 atoms): 53 s on one shared H100.", "search for poses with the learned potential PET-MAD-S 1.6.0 and D3 (84 atoms): 1,332 s on 16 vCPUs (AMD EPYC).", "r²SCAN+rVV10 first steps from several poses in the DFT code, 4 runs (84 atoms): 1,388 to 2,601 s each on 8 vCPUs (AMD EPYC).", "r²SCAN+rVV10 relaxation, 6 runs (84 atoms): 772 to 3,363 s each on 8 vCPUs (AMD EPYC, Intel Xeon).", "r²SCAN+rVV10 single point, 4 runs (84 atoms): 242 to 536 s each on 16 vCPUs (AMD EPYC).", "rev-vdW-DF2 relaxation, 2 runs (84 atoms): 343 to 579 s each on 8 vCPUs (AMD EPYC).", "rev-vdW-DF2 single point, 2 runs (84 atoms): 54 to 104 s each on 16 vCPUs (AMD EPYC).", "vdW-DF2 relaxation, 2 runs (84 atoms): 682 to 1,212 s each on 16 vCPUs (AMD EPYC).", "vdW-DF2 single point, 2 runs (84 atoms): 78 to 106 s each on 16 vCPUs (AMD EPYC)."]}